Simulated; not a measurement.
{"property": "core-level binding energies and their shifts (XPS)", "surface": "bare Ir(111)", "species": "SiMe2(NMe2)2 (bis(dimethylamino)dimethylsilane), adsorbed whole. 2 of its N are each bonded to 1 Ir of the surface.", "structure_from": "r²SCAN+rVV10 in our DFT code relaxed it, after a search with a learned potential. It's the lowest structure found in which the adsorbate stays whole, and its reactions, which may lead lower, weren't searched for. In that functional it lies at -2.06 eV from the clean slab and the free adsorbate.", "series": ["Core levels after adsorption of SiMe2(NMe2)2 on the close-packed faces of bare metals, changing the metal"], "slab": "The slab was cut from the bulk crystal, with 4 atomic layers. The lowest 2 are held at the bulk's places. Here its cell has 64 Ir, Si, 6 C, 18 H and 2 N in all, on 1.02 nm², which makes 0.98 of the added species per nm².", "definition": "A binding energy is the energy that takes one electron out of that atom's core shell, with the other electrons relaxed and the nuclei held, as in the main line of an X-ray photoelectron spectrum (XPS). It counts from the Fermi level. For a shift from a gas, the clean face's work function is added. A shift is this line less the other, so that a positive one is a higher binding energy. Its initial-state part is the change in the depth of the shell's Kohn–Sham level without a hole, and its final-state part is the rest, which is negative where the hole is better screened. Satellites, multiplets and vibrations are left out.", "method": "Plane-wave PAW DFT in VASP 6.6.1, in r²SCAN, RPBE and PBEsol, all on that one structure, with a cutoff of 450 eV, real-space projectors, Gaussian smearing of 0.15 eV, a shifted 3×3 mesh, and the Coulomb kernel cut off across the vacuum. The PAW files are Ir, Si_GW, C, H and N_GW. Each energy is the difference of two self-consistent total energies, with and without the hole (ΔSCF). The hole is spherical and has no spin, and the rest of the core is frozen. The runs have no spin. The electron goes to the Fermi level. Our own classical correction, for a charge and its mirror image with the calculated dipole, takes out the repulsion of the hole's periodic images. Charges are Bader's, from critic2, and count the hole's own. They're only a rough guide to a shift, since a hole makes its atom's basin swell, and the border between two atoms of one element moves easily. So a species' gain of Bader electrons overstates what the hole draws from the slab, most of all where its atom is bonded to the surface. A bond here is a distance within about 0.4 Å of the sum of two covalent radii.", "scale": "The calculation gives only differences, so each functional is made to match one measured line of each element, which no shift depends on: Si 2p3/2 at 107.1 eV in SiH4 gas (our estimate from the 107.3 eV that Ozaki et al., 2016 give for Si 2p, which we take for the doublet's centre); N 1s at 405.52 eV in NH3 gas (as given by Jana and Herbert, 2023); C 1s at 290.84 eV in CH4 gas (as given by Wang and Chong, 2025); Ir 4f7/2 at 60.8 eV from the Fermi level in iridium (as given by the X-Ray Data Booklet).", "known_errors": "Our lab check was on faces of metals, clean and with atoms or small molecules. r²SCAN missed 19 measured shifts of the substrate's own top atoms by 0.07 eV on average, or 20% of their mean size (RPBE by 0.06 eV and PBEsol by 0.06 eV), and by 0.1 at most, and had the right sign in 15 of the 15 of 0.2 eV or more. It missed 34 binding energies by 0.20 eV on average, or 0.05% (RPBE by 0.26 eV and PBEsol by 0.27 eV), and by 0.7 at most. In a change of those from one species or surface to another it missed by 0.29 eV, or 23% of the changes' mean size. That met our own marks. It had no case like this one, with such a species on this sort of substrate, so these values' errors may be larger. On the molecules by which we chose the PAW files, r²SCAN's shifts differed on average from those of all-electron PySCF, whose whole core relaxes, by 0.18 eV for Si (7%; 6 molecules; 0.11 eV in the final-state part alone), 0.04 eV for N (1%; 8 molecules; 0.02 eV in the final-state part alone) and 0.05 eV for C (1%; 10 molecules; 0.03 eV in the final-state part alone). No all-electron calculation has tested the frozen core of Ir. In tests on Al, Cu or Ru, a line moved by 0.02 eV on average and 0.07 at most with the holes twice as far apart, at the same coverage (6 holes, in PBEsol); by 0.01 eV on average and 0.02 at most with a finer k-mesh (6 holes, in PBEsol); by 0.04 eV on average and 0.14 at most with a cutoff of 600 eV and exact projectors (6 holes, in r²SCAN). At the top of a tall species the holes' distance moved one by 0.11 eV. No thicker slab of a metal was tested. No shift of a surface species from a free molecule was checked against measurements, and such a one also has the error of the face's vacuum level. The lines are for this coverage, and include the field of the species in the other cells. In three PBEsol tests outside metals, a quarter of the coverage moved a line by 0.14 to 0.37 eV, or 14 to 27% of the species' change to the vacuum level. A line also depends on its structure: bonds 0.02 Å shorter moved one molecule's Hf 4f by 0.22 eV.", "substrate": {"about": "Its own lines are of a hole in a supercell of 64 atoms of the bulk crystal, at the slab's calculated lattice. The scales' crystals have lattices of their own, so even a pure metal's line can differ a little from the one that sets its scale.", "binding_energy_eV": {"Ir 4f7/2": {"r²SCAN": 60.81, "RPBE": 60.81, "PBEsol": 60.81}}, "clean_face's_work_function_eV": {"r²SCAN": 5.56, "RPBE": 5.35, "PBEsol": 5.64}, "work_function_with_the_species_in_r²SCAN_eV": 3.3}, "lines": [{"line": "Si 2p3/2", "atom": "Si1", "which_is": "Si in SiMe2(NMe2)2, bonded to 2 N and 2 C", "atoms_like_it_with_itself": 1, "bond_lengths_ang": {"N": [1.81, 1.81], "C": [1.85, 1.88]}, "height_over_the_clean_face's_outermost_heavy_atom_ang": 3.2, "doubt": "With a hole in every cell the work function is under 2 eV, so the species probably draws too many electrons. In one such test, putting the holes twice as far apart cut those by 30%, and the line by 0.11 eV.", "binding_energy_eV": {"r²SCAN": 101.79, "RPBE": 101.75, "PBEsol": 101.67}, "shifts": [{"from": "free SiMe2(NMe2)2's Si bonded to 2 N and 2 C", "eV": {"r²SCAN": 1.41, "RPBE": 1.25, "PBEsol": 1.41}, "initial-state_part_in_r²SCAN_eV": 3.3, "final-state_part_in_r²SCAN_eV": -1.89}], "in_r²SCAN": {"bader_charge_without_and_with_the_hole_e": [2.88, 2.26], "species'_gain_of_bader_electrons_with_the_hole": 0.51, "correction_for_the_hole's_images_already_included_eV": -0.07}}, {"line": "N 1s", "atom": "N2", "which_is": "N in SiMe2(NMe2)2, bonded to 2 C and Si, and to Ir of the surface", "atoms_like_it_with_itself": 2, "bond_lengths_ang": {"C": [1.49, 1.49], "Si": [1.81], "surface Ir": [2.28]}, "height_over_the_clean_face's_outermost_heavy_atom_ang": 2.4, "binding_energy_eV": {"r²SCAN": 399.59, "RPBE": 399.61, "PBEsol": 399.7}, "shifts": [{"from": "free SiMe2(NMe2)2's N bonded to 2 C and Si", "eV": {"r²SCAN": 1.5, "RPBE": 1.36, "PBEsol": 1.54}, "initial-state_part_in_r²SCAN_eV": 4.12, "final-state_part_in_r²SCAN_eV": -2.62}], "in_r²SCAN": {"bader_charge_without_and_with_the_hole_e": [-1.4, -1.28], "species'_gain_of_bader_electrons_with_the_hole": 0.5, "correction_for_the_hole's_images_already_included_eV": -0.04}}, {"line": "C 1s", "atom": "C3", "which_is": "C in SiMe2(NMe2)2, bonded to 3 H and N", "atoms_like_it_with_itself": 4, "bond_lengths_ang": {"H": [1.09, 1.09, 1.1], "N": [1.49]}, "height_over_the_clean_face's_outermost_heavy_atom_ang": 2.9, "binding_energy_eV": {"r²SCAN": 285.53, "RPBE": 285.51, "PBEsol": 285.43}, "shifts": [{"from": "free SiMe2(NMe2)2's C bonded to 3 H and N", "eV": {"r²SCAN": 0.05, "RPBE": -0.1, "PBEsol": 0.06}, "initial-state_part_in_r²SCAN_eV": 2.42, "final-state_part_in_r²SCAN_eV": -2.37}], "in_r²SCAN": {"bader_charge_without_and_with_the_hole_e": [0.25, -0.81], "species'_gain_of_bader_electrons_with_the_hole": 0.46, "range_of_the_like_atoms'_initial-state_shifts_from_this_one_eV": [-0.01, 0.06], "correction_for_the_hole's_images_already_included_eV": -0.04}}, {"line": "C 1s", "atom": "C4", "which_is": "C in SiMe2(NMe2)2, bonded to 3 H and Si", "atoms_like_it_with_itself": 2, "bond_lengths_ang": {"H": [1.09, 1.09, 1.1], "Si": [1.85]}, "height_over_the_clean_face's_outermost_heavy_atom_ang": 3.3, "doubt": "With a hole in every cell the work function is under 2 eV, so the species probably draws too many electrons. In one such test, putting the holes twice as far apart cut those by 30%, and the line by 0.11 eV.", "binding_energy_eV": {"r²SCAN": 284.35, "RPBE": 284.38, "PBEsol": 284.32}, "shifts": [{"from": "free SiMe2(NMe2)2's C bonded to 3 H and Si", "eV": {"r²SCAN": 0.33, "RPBE": 0.18, "PBEsol": 0.33}, "initial-state_part_in_r²SCAN_eV": 2.37, "final-state_part_in_r²SCAN_eV": -2.04}], "in_r²SCAN": {"bader_charge_without_and_with_the_hole_e": [-0.77, -1.45], "species'_gain_of_bader_electrons_with_the_hole": 0.43, "range_of_the_like_atoms'_initial-state_shifts_from_this_one_eV": [0.0, 0.27], "correction_for_the_hole's_images_already_included_eV": -0.08}}, {"line": "Ir 4f7/2", "atom": "Ir5", "which_is": "surface Ir bonded to 9 Ir, and to N of the species", "atoms_like_it_with_itself": 2, "bond_lengths_ang": {"Ir": "2.72 to 2.77", "species N": [2.28]}, "height_over_the_clean_face's_outermost_heavy_atom_ang": 0.1, "binding_energy_eV": {"r²SCAN": 60.6, "RPBE": 60.58, "PBEsol": 60.6}, "shifts": [{"from": "the substrate's own line", "eV": {"r²SCAN": -0.21, "RPBE": -0.23, "PBEsol": -0.21}, "initial-state_part_in_r²SCAN_eV": -0.27, "final-state_part_in_r²SCAN_eV": 0.06}], "in_r²SCAN": {"bader_charge_without_and_with_the_hole_e": [0.07, -0.09], "correction_for_the_hole's_images_already_included_eV": 0.0}}], "agreement_of_the_functionals": {"shifts_whose_sign_they_agree_on": 4, "shifts_whose_sign_they_disagree_on": 0, "other_shifts_within_0.1_eV_of_zero_in_one_or_more": 1, "their_mean_span": "0.13 eV, or 19% of the shifts' mean size"}, "clean_face's_top_atoms'_binding_energies_in_r²SCAN_eV": ["Ir bonded to 9 Ir, 0.0 Å deep: 60.34", "Ir bonded to 12 Ir, 2.2 Å deep: 60.96"], "structure": {"about": "In Å, with z along the outward normal. The atoms with lines are numbered, and the rest of the species and the slab's nearest atoms follow.", "cell_ang": [[10.844, 0.0, 0.0], [-5.422, 9.391, 0.0], [0.0, 0.0, 23.0]], "atoms": ["Si1 0.00 0.00 0.00", "N2 0.20 -1.63 -0.75", "C3 -2.66 0.56 -0.27", "C4 1.61 0.90 0.11", "Ir5 0.17 -1.49 -3.03", "C -0.51 -0.29 1.78", "H 0.26 -0.86 2.30", "H -0.59 0.67 2.30", "H -1.46 -0.82 1.91", "H 1.46 1.90 0.52", "H 2.17 1.02 -0.82", "H 2.25 0.36 0.81", "N -1.32 0.98 -0.76", "C -1.16 2.39 -0.28", "H -3.42 1.17 -0.77", "H -2.86 -0.48 -0.53", "H -2.74 0.71 0.81", "H -0.24 2.82 -0.67", "H -1.15 2.42 0.82", "H -2.00 2.98 -0.65", "C -0.84 -2.59 -0.27", "C 1.50 -2.18 -0.27", "H -1.84 -2.25 -0.53", "H -0.75 -2.72 0.82", "H -0.67 -3.56 -0.76", "H 2.33 -1.59 -0.66", "H 1.61 -3.20 -0.65", "H 1.52 -2.20 0.82", "Ir -1.20 0.89 -3.03", "Ir 1.54 0.88 -3.18", "Ir 6.92 0.87 -3.19", "Ir -1.20 -3.84 -3.19", "Ir -5.24 -6.15 -3.19", "Ir 2.90 -1.47 -3.19", "Ir 2.86 -6.15 -3.19", "Ir 1.53 -3.84 -3.19", "Ir -2.57 -1.49 -3.19", "Ir 0.17 -3.02 -5.32", "Ir -1.18 -0.69 -5.29", "Ir 1.51 -0.70 -5.32", "Ir 4.23 0.87 -3.18", "Ir -2.54 -6.17 -3.18"]}, "run_times": ["the ground state of a slab in VASP, in PBEsol and then RPBE and then r²SCAN (91 atoms): 2,126 s on 16 vCPUs (AMD EPYC).", "a core hole of a slab in VASP, in PBEsol and then RPBE and then r²SCAN, 5 runs (91 atoms): 1,768 to 3,451 s each on 16 vCPUs (AMD EPYC)."]}